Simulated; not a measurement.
{"formula": "Rb2LiGa3F12", "space_group": "R-3m", "property": "band gap", "method": {"name": "HSE06, without phonons or spin–orbit coupling, but for the values that name the coupling", "program": "dft"}, "notes": ["HSE06's band edges were sought on its k-mesh, at points where the ground state's bands lie at or near their edges, and where its own levels pointed to a narrower gap. So a place that symmetry doesn't fix is usually taken from those bands, and is only rough.", "Coordinates of k are in the reciprocal axes of the conventional cell."], "caution": "The crystal's structure or ground state is in some doubt; see the notes after the results.", "structure": {"cell": {"a": 7.212, "c": 17.223}, "sites": [["Rb", "6c", 0, 0, 0.3657], ["Li", "3a", 0, 0, 0], ["Ga", "9d", 0.5, 0, 0.5], ["F", "18h", 0.1292, 0.8708, 0.1877], ["F", "18h", 0.1355, 0.8645, 0.9366]], "relaxed_in": "r²SCAN", "starting_structure": "a calculated one from the Alexandria database"}, "values": {"band_gap_eV": 7.86, "gap_type": "indirect", "valence_top_at": "near k = (0.28, 0, 1.28)", "conduction_bottom_at": "Γ", "least_direct_gap_eV": 7.99, "least_direct_gap_at": "Γ", "band_gap_with_spin_orbit_eV": 7.86}, "ground_state": {"method": "r²SCAN", "program": "dft", "energy_above_hull_meV_per_atom": 8, "band_gap_eV": 6.43, "magnetic_order": "none"}, "notes_on_the_results": {"notes": ["Spin–orbit coupling doesn't change the gap in r²SCAN on this structure, and so is taken not to change HSE06's.", "The remaining notes are on the crystal's structure and ground state.", "The crystal lies 8 meV per atom above another structure of this formula, one built by analogy with a form of Rb₂LiMn₃F₁₂, in space group P-1."], "on_the_method": {"known_error": "In our tests on 19 halides to which it gave over 6 eV, HSE06 was 2 eV narrower than the measured gap on average."}}, "run_times": {"this_property": ["HSE06 single point with band energies (18 atoms, 3×3×3 k-mesh, bands at 4 k-points): 24 s on 16 vCPUs (AMD EPYC).", "r²SCAN+SOC single point with band energies (18 atoms, 50 k-points, with a search for the band edges over many further k-points): 13 s on 16 vCPUs (AMD EPYC).", "Together these used 9.9 vCPU-minutes.", "Of these, the runs added for a study of the band edges with spin–orbit coupling (methods run: r²SCAN+SOC) used 3.5 vCPU-minutes.", "A calculation may also rest on runs that weren't added for it."]}}